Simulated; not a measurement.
{"formula": "FrCrF6", "space_group": "C2/m", "property": "band gap", "method": {"name": "HSE06, without phonons or spin–orbit coupling, but for the values that name the coupling", "program": "dft", "known_error": "In our tests on 44 magnetic insulators of 3d metals, HSE06 missed the measured gap, mostly an edge of absorption, by 0.7 eV on average, and was usually too wide."}, "notes": ["The least direct gap is taken within one spin.", "Excitations within a partly filled d shell can absorb light far below this gap.", "That is with the moments along c, and is only an estimate, since a magnet's band edges may be other states in the two methods.", "Coordinates of k are in the reciprocal axes of the conventional cell.", "The remaining notes are on the crystal's structure and ground state.", "Nearly all the compounds of Fr from which the hull is built are copies of like elements' compounds, so a missing competing phase is likelier than usual.", "r²SCAN+U can choose the wrong magnetic order, or give one to a crystal that really has none.", "With a U, an order of the d orbitals can distort a crystal far more than it really does."], "caution": "The crystal's structure or ground state is in some doubt; see the notes after the results.", "values": {"band_gap_eV": 2.91, "gap_type": "indirect, but nearly direct", "valence_top_at": "zone-boundary point k = (1, 0, −0.5)", "conduction_bottom_at": "zone-boundary point k = (0.5, 0.5, −0.5)", "least_direct_gap_eV": 2.93, "least_direct_gap_at": "zone-boundary point k = (0.5, 0.5, −0.5)", "band_gap_with_spin_orbit_eV": 2.9, "sizes_of_the_largest_moments_within_atomic_spheres_μB": {"Cr": 0.85}}, "structure": {"cell": {"a": 7.104, "b": 7.903, "c": 5.329, "beta": 101.31}, "sites": [["Fr", "2a", 0, 0, 0], ["Cr", "2d", 0, 0.5, 0.5], ["F", "4i", 0.2738, 0, 0.5873], ["F", "8j", 0.0849, 0.3413, 0.7305]], "relaxed_in": "r²SCAN+U (U = 1 eV on Cr)", "starting_structure": "a guess, made by putting other elements into another crystal's structure, with its cell estimated from like compounds, by learned potentials and a fit to DFT's volumes"}, "ground_state": {"method": "r²SCAN+U", "program": "dft", "energy_above_hull_meV_per_atom": 0, "band_gap_eV": 0.93, "band_gap_with_spin_orbit_eV": 0.91, "magnetic_order": "ferromagnetic", "kind_of_order_is_decided_in_this_method": false}, "notes_on_the_results": {"notes": ["Both edges belong to the majority spin.", "The gap with spin–orbit coupling is HSE06's, less the 0.01 eV that the coupling takes from the gap in r²SCAN+U on this structure.", "The remaining notes are on the crystal's structure and ground state.", "The crystal's relaxation began in space group R-3m with 8 atoms in the primitive cell, and didn't keep that symmetry.", "The magnetic order is undecided, since the lowest states are too close to rank with confidence."]}, "run_times": {"this_property": ["HSE06 single point with band energies (8 atoms, 48 k-points, bands at 6 k-points, spin-polarised): 58 s on 16 vCPUs (Intel Xeon)."]}}